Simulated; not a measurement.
{"formula": "YTaO4", "space_group": "C2/c", "property": "point defect", "of": {"defect": "Ta vacancy"}, "method": {"name": "HSE06 supercell at one k-point, with the atoms held where r²SCAN left them after a search in PBEsol, and corrected for its size", "program": "VASP 6.6.1, with our DFT code for the band gap and the permittivities, and pydefect 0.10.1 for the correction", "known_error": "This sort of defect wasn't checked systematically, but donors' levels deeper than 0.1 eV were 0.3 eV from measured ones on average, and anion vacancies' 0.5 eV."}, "notes": ["Charges from +3 to −5 were calculated, in a supercell of 60 atoms whose images lie 9.8 Å apart. There, at one mean-value k-point, away from Γ, VASP relaxed 70 defect structures with PBEsol, and then, with r²SCAN, the best at each charge that the defect held. A relaxation stops, often at its first step in the second functional, once it is predicted to gain under 4 meV more in the first or 8 meV in the second, and that gain is counted. One that runs out of steps may have up to 50 meV left. The size correction (after Kumagai and Oba) uses a static permittivity of 13 to 29 by axis.", "Each charge's spin was chosen at a k-point that splits degenerate levels, and in PBEsol unless another came close there, so a higher one may be the true one. Only the nearest neighbours are listed, so longer bonds may be left out.", "The remaining notes are on the crystal's structure and ground state.", "In a wide-gap oxide of Ti, V, Nb, Ta, Mo or W, the gap in r²SCAN is typically 0 to 15% below the measured edge of absorption, by our tests."], "caution": "Some of these results are doubtful; see the notes after them.", "values": {"host_band_gap_eV": 5.71, "stable_charges": [2, 1, 0, -1, -2, -5], "further_charges_may_be_stable": true, "transition_levels": [{"charges": "+2/+1", "above_valence_band_eV": 1.21, "below_conduction_band_eV": 4.5}, {"charges": "+1/0", "above_valence_band_eV": 1.3, "below_conduction_band_eV": 4.41}, {"charges": "0/-1", "above_valence_band_eV": 2.14, "below_conduction_band_eV": 3.58}, {"charges": "-1/-2", "above_valence_band_eV": 2.55, "below_conduction_band_eV": 3.16}, {"charges": "-2/-5", "above_valence_band_eV": 2.66, "below_conduction_band_eV": 3.05}]}, "structure": {"cell": {"a": 6.99, "b": 10.966, "c": 5.06, "beta": 130.65}, "sites": [["Y", "4e", 0, 0.1314, 0.25], ["Ta", "4e", 0, 0.6018, 0.25], ["O", "8f", 0.1575, 0.2903, 0.6607], ["O", "8f", 0.2426, 0.4686, 0.2118]], "relaxed_in": "r²SCAN", "starting_structure": "a calculated one from the Materials Project"}, "ground_state": {"method": "r²SCAN", "program": "our DFT code", "energy_above_hull_meV_per_atom": 0, "magnetic_order": "none"}, "notes_on_the_results": {"notes": ["VASP then ran HSE06 on ten of the defect's structures and on the perfect cell, with the atoms held. Those are the states that were stable in r²SCAN or might become so, and the hybrid hasn't tested any other charge. The valence-band top is the perfect cell's highest level, moved by r²SCAN's step from its k-point to the true top, and the gap of 5.7 eV is HSE06's by our DFT code. These values leave out spin–orbit coupling, which hardly changes the ground state's gap.", "As the Fermi level rises through the gap, the defect's charge goes from +2 to +1, then 0, then −1, then −2, then −5. (+2/+1) lies 1.21 eV above the valence-band top and 4.50 eV below the conduction-band bottom. (+1/0) lies 1.30 eV above the valence-band top and 4.41 eV below the conduction-band bottom. (0/−1) lies 2.14 eV above the valence-band top and 3.58 eV below the conduction-band bottom. (−1/−2) lies 2.55 eV above the valence-band top and 3.16 eV below the conduction-band bottom. (−2/−5) lies 2.66 eV above the valence-band top and 3.05 eV below the conduction-band bottom. It takes more than one electron at once (negative U), and there the charge −3 lies 0.17 eV higher and −4 lies 0.37 eV higher.", "Counting from the valence-band top, the study from r²SCAN's energies, in the same gap, has (+3/+2) at 0.38 eV; (+2/0) at 1.16 eV; (0/−1) at 2.05 eV; (−1/−5) at 2.58 eV.", "At a charge of −5, its 4 nearest O (at first 1.86 to 1.94 Å away) move about 0.35 Å outwards. At a charge of −2, with one unpaired electron and 73% of the atoms' spin on one O, one O atom nearby moves 1.7 Å, into the empty site, and then has 1 O at 1.37 Å. At a charge of −1, with two unpaired electrons and 90% of the atoms' spin on two O, one O atom nearby moves 1.7 Å, into the empty site, and then has 1 O at 1.24 Å. At a charge of 0, with one unpaired electron and 74% of the atoms' spin on two O, one O atom nearby moves 2.0 Å, into the empty site, and then has 2 O at 1.35 to 1.38 Å. At a charge of +1, one O atom nearby moves 1.2 Å towards the site, and then has 2 O at 1.41 to 1.47 Å, while one other O atom moves 1.2 Å towards the site, and 4 atoms have between them formed 3 O–O bonds of 1.41 to 1.47 Å.", "At a charge of +3, HSE06 leaves a force of 2.1 eV/Å, net of any in the perfect cell, on an atom of a localised state that misses being stable by 0.05 eV, so that state might gain up to some tenths of an eV by relaxing.", "At a charge of −3 or above, the vacancy's holes can bond the anions around it in many ways. So further starting structures brought those anions together, or moved one towards the empty site. The most promising new structures, if any, were also relaxed in r²SCAN, and count where it finds them clearly lower. A still lower one isn't ruled out. At a charge of −5 the correction for the cell's size is 3.2 eV. It takes the charge as a point, and hasn't been tested here at so high a charge, so what rests on that state is less sure than usual.", "The study in r²SCAN has these doubts, which the hybrid hasn't tested. With the Fermi level at the conduction-band bottom, Y on Ta's site and a distant vacancy of Y together cost 0.6 eV less, so there this vacancy may turn into such a pair.", "The charge +1 is stable by only 0.05 eV, which is within this method's error, so it may not be stable at all. In such a compound of Ta, HSE06's gap may be too wide as well as too narrow, and the levels' depths err with it.", "Another form of this crystal is 4 meV per atom lower, so this one may be unstable to a distortion that this supercell can't hold."]}, "run_times": {"this_property": ["Our DFT code, r²SCAN single point (12 atoms, 75 k-points): 8 s on 4 vCPUs (AMD EPYC).", "Our DFT code, HSE06 single point with band energies (12 atoms, 45 k-points, bands at 4 k-points): 39 s on 16 vCPUs (AMD EPYC).", "Our DFT code, r²SCAN single point with band energies (12 atoms, 147 k-points, bands at 4 k-points): 11 s on 4 vCPUs (AMD EPYC).", "Our DFT code, r²SCAN DFPT Γ-point phonons, permittivity and Born charges with their ground state (12 atoms, 75 k-points, further k-points of its own for the field's response): 18 s on 16 vCPUs (AMD EPYC).", "pydefect, finite-size charge corrections, 94 runs: 2 to 4 s each on 4 vCPUs, summing to 3.8 min.", "Its runs, timed or not, include those on the perfect crystal, and the semilocal search for the defect's structures."]}}